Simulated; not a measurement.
{"formula": "HfZr2Fe3", "space_group": "P4/mmm", "property": "magnetic ground state among collinear orders", "method": {"name": "r²SCAN", "program": "dft", "known_error": "On metals of V to Ni other than oxides and halides in our tests, it told rightly whether a magnet has a net moment or is an antiferromagnet in 82 of 96, made strong magnets' net moments 14% too large on average, and gave moments to 13 of 22 that have no magnetic order. Its competing phases and elements may have used any of our builds. Put on one zero, their energies agreed within 0.13 meV per atom in nine of ten, but about one magnetic run in fifty ended in another state."}, "notes": ["The moments are spins alone, and a site's is that within a sphere whose radius is about 0.4 of its atom's shortest bond.", "A label such as Fe1 counts that element's sites, in the structure's order.", "The values with spin–orbit coupling rest on a further run, with no atom moved and the spins started along c. All the others leave it out.", "r²SCAN puts the magnetic metals Cr, Fe and Co too low in energy beside many of their compounds, so one that has been made can seem unstable, most of all where that element is among its competing phases.", "Plain r²SCAN's moments in the antiferromagnetic metals that we tested were about right where the measured ones are large, but 1 to 2 μB too high where those are about 2 μB or less. Plain r²SCAN also gives moments, small or large, to many metals that have no magnetic order."], "caution": "Some of these results are doubtful; see the notes after them.", "structure": {"cell": {"a": 3.182, "c": 9.413}, "sites": [["Hf", "1a", 0, 0, 0], ["Zr", "2g", 0, 0, 0.3321], ["Fe", "1d", 0.5, 0.5, 0.5], ["Fe", "2h", 0.5, 0.5, 0.1645]], "relaxed_in": "r²SCAN", "starting_structure": "a calculated one from the Alexandria database"}, "values": {"magnetic_order": "antiferromagnetic", "kind_of_order_is_decided_in_this_method": true, "net_moment_μB_per_formula_unit": 0.0, "site_moments_μB": {"Fe1": [1.38, -1.38], "Fe2": [1.27, -1.27]}, "with_spin_orbit": {"sizes_of_spin_moments_μB": {"Fe": {"from": 1.27, "to": 1.38}}}, "without_it_on_the_same_k_points": {"sizes_of_spin_moments_μB": {"Fe": {"from": 1.28, "to": 1.39}}}, "list_of_orders": [{"order": "the ground state's order (spins opposed in all of the Fe2–Fe2 pairs at 3.10 Å, all of the Fe1–Fe2 pairs at 3.16 Å and none of the Fe1–Fe1 pairs at 3.18 Å)", "energy_meV_per_magnetic_atom": -46}, {"order": "spins opposed in none of the Fe2–Fe2 pairs at 3.10 Å, all of the Fe1–Fe2 pairs at 3.16 Å and none of the Fe1–Fe1 pairs at 3.18 Å", "energy_meV_per_magnetic_atom": -29}, {"order": "spins opposed in all of the Fe2–Fe2 pairs at 3.10 Å, none of the Fe1–Fe2 pairs at 3.16 Å and none of the Fe1–Fe1 pairs at 3.18 Å", "energy_meV_per_magnetic_atom": -10.5}, {"order": "parallel spins (1.6 μB on Fe)", "energy_meV_per_magnetic_atom": 0}]}, "ground_state": {"method": "r²SCAN", "program": "dft", "energy_above_hull_meV_per_atom": 118}, "notes_on_the_results": {"notes": ["By their coarse meshes of k-points, the list's energies can be several meV off.", "Spins are opposed in all of the Fe2–Fe2 pairs at 3.10 Å and in all of the Fe1–Fe2 pairs at 3.16 Å. The spins form alternating (001) layers, 3.2 Å apart.", "This is the lowest state found from 27 collinear starts. The list's distances and energies, per Fe, are from rougher runs with fewer k-points, on one structure close to the final one. With the two compared states relaxed and with the full k-points, this state lies 30 meV per Fe below the state whose large Fe spins are parallel. The list leaves out further states, from +23 up."]}}